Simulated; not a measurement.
{"formula": "MgZrPtZn", "space_group": "F-43m", "property": "relaxed structure and formation energy", "method": {"name": "r²SCAN", "program": "dft", "known_error": "On alloys and other crystals with few anions or none in our tests, it missed measured formation enthalpies by 0.05 eV per atom and volumes by 1.5% on average. Its competing phases and elements may have used one too. Put on one zero, their energies agreed within 0.13 meV per atom in nine of ten, but about one magnetic run in fifty ended in another state."}, "notes": ["A learned potential took the relaxation's first steps, and DFT finished it. No distortion of lower symmetry was looked for, except any that an order of spins or orbitals brings, so the crystal may be unstable against one.", "The values with spin–orbit coupling rest on a further run, with no atom moved. All the others leave it out.", "The hull is built from a list of measured and predicted phases of these elements, in the same method. Most of those were relaxed by a learned potential and then loosely by DFT, which in a few left the potential's cell as it was.", "In our tests the cohesive energies of 22 transition metals missed by 0.4 eV per atom on average, and a compound carries its elements' errors in proportion.", "The states at the Fermi level are averaged over about 0.1 eV.", "The formation energy is relative to hcp Mg, ω-Zr (lower in r²SCAN than its usual form), fcc Pt and hcp Zn.", "Our list of phases has no other structure of this formula, so none was compared."], "values": {"formation_energy_eV_per_atom": -0.723, "energy_above_hull_meV_per_atom": 7, "cohesive_energy_eV_per_atom": 4.36, "band_gap_eV": 0.0, "states_at_fermi_level_per_eV_per_atom": 0.46, "unenhanced_sommerfeld_coefficient_mJ_per_K2_per_mol_of_atoms": 1.09, "density_g_per_cm3": 9.09, "volume_Å3_per_atom": 17.18, "magnetic_order": "none", "formation_energy_with_spin_orbit_eV_per_atom": -0.715, "band_gap_with_spin_orbit_eV": 0.0, "states_at_fermi_level_with_spin_orbit_per_eV_per_atom": 0.45, "dimensions_of_bonding": 3, "is_polar": false, "nearest_neighbours_Å": {"Mg–Pt": 2.82, "Zr–Pt": 2.82, "Zr–Zn": 2.82}, "neighbours": {"Mg": "4 Pt at 2.82 Å, 4 Zn at 2.82 Å and 6 Zr at 3.25 Å", "Zr": "4 Pt at 2.82 Å, 4 Zn at 2.82 Å and 6 Mg at 3.25 Å", "Pt": "4 Mg at 2.82 Å, 4 Zr at 2.82 Å and 6 Zn at 3.25 Å", "Zn": "4 Zr at 2.82 Å, 4 Mg at 2.82 Å and 6 Pt at 3.25 Å"}, "lowest_mixture_of_other_formulas": [{"formula": "Mg3Pt", "space_group": "P6_3cm", "share_of_atoms": 0.333, "formation_energy_eV_per_atom": -0.62, "structure_is_from": "the Materials Project"}, {"formula": "ZrZn2", "space_group": "Fd-3m", "share_of_atoms": 0.25, "formation_energy_eV_per_atom": -0.374, "structure_is_from": "the Materials Project"}, {"formula": "ZrPtZn", "space_group": "Cmcm", "share_of_atoms": 0.25, "formation_energy_eV_per_atom": -0.914, "structure_is_from": "Alexandria"}, {"formula": "ZrPt", "space_group": "Cmcm", "share_of_atoms": 0.167, "formation_energy_eV_per_atom": -1.207, "structure_is_from": "the Materials Project"}], "energy_above_that_mixture_meV_per_atom": 7}, "structure": {"cell": {"a": 6.502}, "sites": [["Mg", "4a", 0, 0, 0], ["Zr", "4b", 0.5, 0.5, 0.5], ["Pt", "4c", 0.25, 0.25, 0.25], ["Zn", "4d", 0.75, 0.75, 0.75]], "relaxed_in": "r²SCAN", "before_relaxation": {"source": "a calculated one from the Open Quantum Materials Database", "space_group": "F-43m", "cell": {"a": 6.543}, "sites": [["Mg", "4a", 0, 0, 0], ["Zr", "4b", 0.5, 0.5, 0.5], ["Pt", "4c", 0.25, 0.25, 0.25], ["Zn", "4d", 0.75, 0.75, 0.75]]}}, "notes_on_the_results": {"notes": ["No lower state came from starting with parallel spins."]}, "run_times": {"relaxation_and_ground_state": ["The learned potential PET-MAD, first guess at the structure, which DFT may not use (4 atoms): 10 s on 4 vCPUs (Intel Xeon).", "r²SCAN single point, 4 runs (4 atoms): from 7 s (5×5×5 k-mesh, spin-polarised) to 10 s (8×8×8 k-mesh, spin-polarised, light settings) on 4 vCPUs (AMD EPYC), summing to 34 s.", "r²SCAN relaxation, 2 runs (4 atoms, 4 steps): 9 s (8×8×8 k-mesh) and 24 s (15×15×15 k-mesh) on 4 vCPUs (AMD EPYC).", "r²SCAN single point with band energies (4 atoms, 9×9×9 k-mesh, bands at 108 k-points): 8 s on 4 vCPUs (AMD EPYC).", "r²SCAN single point with density of states (4 atoms, 2,000 k-points): 9 s on 4 vCPUs (AMD EPYC).", "r²SCAN+SOC single point with density of states (4 atoms, 2,000 k-points): 13 s on 16 vCPUs (AMD EPYC).", "Together these used 9.7 vCPU-minutes."]}}